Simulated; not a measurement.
{"formula": "PbS", "space_group": "Fm-3m", "property": "lattice thermal conductivity", "of": {"temperature_K": 300}, "method": {"name": "the phonons' Boltzmann equation with three-phonon, four-phonon and isotope scattering, and wave-like tunnelling between branches, on forces from r²SCAN+rVV10", "program": "The DFT code, phono3py 4.13 and FourPhonon 1.3, with our own scripts for the force constants", "known_error": "In our tests near 300 K, some in PBEsol, crystals that were too anharmonic for this method or had imaginary modes came out at 0.3 to 4 times the measured value."}, "notes": ["Wavevectors q are in the reciprocal axes of the conventional cell.", "The vibrations are calculated without spin–orbit coupling, which can shift them with such heavy atoms.", "The remaining notes are on the crystal's structure and ground state.", "The ground state's two gaps alone don't show whether spin–orbit coupling has inverted the bands.", "Without spin–orbit coupling, the gap in r²SCAN+rVV10 of a compound of Pb, Bi or Po can be far wider than the real one, as it is in PbTe and Bi₂Te₃.", "With spin–orbit coupling a gap in r²SCAN+rVV10 is usually too narrow, unless the bands are inverted, so it needn't be nearer the real one than the gap without."], "caution": "Some of these results are doubtful; see the notes after them.", "structure": {"cell": {"a": 5.941}, "sites": [["Pb", "4a", 0, 0, 0], ["S", "4b", 0.5, 0.5, 0.5]], "relaxed_in": "r²SCAN+rVV10", "starting_structure": "a calculated one from the Materials Project"}, "values": {"conductivity_W_per_m_K": null}, "measured": ["The measured thermal conductivity of the lattice is 2.48 W/(m K), at 300 K, by steady-state heat flow, on a piece of natural galena (Popov et al., Condensed Matter and Interphases, 2020).", "Defects scatter too, so a real sample's value tends to lie below a perfect crystal's."], "ground_state": {"method": "r²SCAN+rVV10", "program": "dft", "energy_above_hull_meV_per_atom": 0, "magnetic_order": "none"}, "notes_on_the_results": {"notes": ["The conductivity isn't settled, since at 300 K the calculated widths of its phonons are on average 9.7% of their frequencies, and we trust this perturbation theory only up to 8%. The fitted force constants give no imaginary phonon.", "The solution itself came to 1.72 W/(m K), as a mean over directions. That and the figures below may be far off, and count as no values. In our tests, crystals that were too anharmonic mostly came out at 0.4 to 0.9 times their measured conductivities, but CuI at 4 times. The force constants were fitted to the forces in 72 randomly displaced supercells, with Born charges found by perturbation theory with r²SCAN.", "The heat capacity is 1.53 MJ/(m³ K). In displacements as large as classical thermal motion's, the cubic forces are 24% of the harmonic ones. The strongest bonds set that figure, which says little of a loosely held atom. Over all the modes, most of which carry little heat, the phonons' widths are on average 9.7% of their frequencies. Four-phonon collisions make 19% of the scattering of those that carry the heat.", "Half of the heat is carried by phonons below 86 cm⁻¹, and nine tenths below 170, in a spectrum that reaches 242. Half is carried by free paths of over 1.5 nm, in modes that hold 25% of the heat capacity. Half is carried by phonons that are faster than 2.7 km/s, and half by those that live longer than 0.90 ps. These medians follow whichever modes still carry the heat, so more scattering can raise them.", "By frequency, in steps of 20 cm⁻¹ from zero, the shares of the heat are 11, 17, 11, 9, 5, 10, 14, 9, 8 and 4%, with 3% above 200. By branch, counted from the lowest at each wavevector, they are 20, 12, 20, 20, 18 and 9%.", "These are the 8 modes with the largest shares of the heat on this mesh of 9,261 wavevectors, each with its number of equivalent wavevectors, its frequency, speed and lifetime, and their joint share: branch 3 at q = (1/21, 1/21, 1/21), ×8, 15 cm⁻¹, 3.2 km/s, 15 ps, 1.3%; branch 1 at q = (2/21, 2/21, 0), ×12, 11 cm⁻¹, 1.4 km/s, 68 ps, 1.2%; branch 2 at q = (2/21, 0, 0), ×6, 8 cm⁻¹, 1.4 km/s, 97 ps, 1.1%; branch 1 at q = (2/21, 0, 0), ×6, 8 cm⁻¹, 1.4 km/s, 97 ps, 1.1%; branch 1 at q = (4/21, 2/21, 0), ×24, 17 cm⁻¹, 1.3 km/s, 38 ps, 1.0%; branch 1 at q = (5/21, 1/7, 1/21), ×48, 23 cm⁻¹, 1.5 km/s, 14 ps, 1.0%; branch 2 at q = (1/7, 1/21, 1/21), ×24, 16 cm⁻¹, 1.9 km/s, 15 ps, 0.9%; branch 1 at q = (1/7, 1/21, 1/21), ×24, 15 cm⁻¹, 1.8 km/s, 17 ps, 0.9%. The modes nearest Γ also stand for the longer waves that the mesh misses, so their shares, and those of the lowest frequencies, depend on the mesh. The four-phonon rates are sampled at random, so the lifetime and share of a mode that is scattered mostly that way can be far off.", "It would be 24% higher without four-phonon scattering, the same with one isotope of each element, and 4% lower by relaxation times, which treat every collision as resisting the flow. Tunnelling between modes gives 10% of it, or 0.18 W/(m K), which is left out of the shares of the heat above. Our own correction for the longest sound waves, which phono3py's mesh samples poorly, gives 3% of the conductivity. In grains of 100 nm, whose walls scatter every phonon, it is 1.60 W/(m K), or 93% as much. That includes 0.18 W/(m K) of tunnelling, which was calculated again with the walls' scattering added to the modes' widths. Of the heat in those grains, tunnelling aside, half is carried below 101 cm⁻¹ and nine tenths below 172, and the lowest three branches carry 49%. Tunnelling isn't calculated again for the mean values without four-phonon scattering and with one isotope of each element, but is held at 0.18 W/(m K).", "By the fitted force constants, the lowest optical mode at Γ is 63 cm⁻¹, with 87% of its kinetic energy on S and 13% on Pb; and the lowest mode of the waves that double the cell, at X, is 42 cm⁻¹, moving the atoms mostly across the wavevector, with 98% of its kinetic energy on Pb. A mode can be low because its atoms are heavy, so these shares needn't show which atom is held most loosely.", "At 300 K its phonons are strongly damped. Heat then also shifts their frequencies, which is left out, and can change the value by a third or more.", "A separate calculation of its harmonic spectrum, by frozen waves, found no imaginary mode at its own wavevectors.", "The remaining notes are on the crystal's structure and ground state.", "The crystal's relaxation began in space group Pnma with 8 atoms in the primitive cell, and ended within 0.03 Å of the higher symmetry of space group Fm-3m."]}, "run_times": {"this_property": ["Drawing of randomly displaced supercells: 1 s on 4 vCPUs (AMD EPYC).", "r²SCAN+rVV10 single point, 76 runs: from 4 s (18 atoms, 32 k-points) to 20 s (32 atoms, 32 k-points) on 16 vCPUs (AMD EPYC), summing to 15 min.", "r²SCAN DFPT permittivity and Born charges with their ground state (2 atoms, 9×9×9 k-mesh, further k-points of its own for the field's response): 24 s on 4 vCPUs (AMD EPYC).", "phono3py and FourPhonon, phonon Boltzmann transport with three-phonon scattering and randomly sampled four-phonon processes, after a fit of force constants to given forces (2 atoms, 9,261 three-phonon q-points): 2.3 min on 16 vCPUs (AMD EPYC).", "Together these used 4.6 vCPU-hours."]}}